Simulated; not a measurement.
{"material": "amorphous SiO₂/largely crystalline HfO₂ with an oxide layer of 75% Gd and 25% Li", "family": "dipole layers between amorphous silica and largely crystalline hafnia", "design": {"dopant": "Gd", "codopant": "Li", "share": 25}, "added_cations_1e14_per_cm2": {"Gd": 5.44, "Li": 1.81}, "method": "Learned potentials made this structure. NEP89 quenched the two films, and PET-MAD relaxed them, and then, with every mass set to 25 u, melted the middle of the stack at 5000 K, held it at 3200 K for 4.5 ps, cooled it to 1400 K in 9 ps and then to 100 K, and relaxed it. r²SCAN in VASP at 420 eV (PAW, Γ point, dipole correction) then relaxed it for up to 12 steps, towards 0.12 eV/Å. Atoms tagged 0 stayed where the potentials put them, and those tagged 2 moved as one body. A threshold shift is the vacuum step of a blank, which is the same stack with a layer of HfO₂, less this stack's. The learned potential is poor for open 4f shells, so it melted Y in place of Gd, and only the DFT relaxation tells the two apart. There Gd is trivalent, with its 4f electrons held in the core, so their levels are left out of the gap. Our DFT code has no PAW file of Eu, Gd or Yb with 4f in the core, so VASP calculated these cells. The undoped ones are our DFT code's.", "check_against_measurements": "This method missed its check: for six elements, differences between mean shifts were 0.32 V off, where 0.25 was allowed and predicting no change gives 0.44. That supports a large change's direction, and not its size. The other quantities are unchecked. Measured with Gd alone, in other stacks: about −0.35 V from a cap of unknown dose, though +0.11 V without the gate's silicon overlayer (Caraveo-Frescas et al., Applied Physics Letters, 2012). No measured shift was compared for Li.", "limits": "There is no silicon channel, gate metal or fixed charge, and the layer was put at the interface by hand. The potentials have no explicit long-range electrostatics. PET-MAD's energies favour large dipoles more than r²SCAN's do, so it probably exaggerates differences between layers. The slab's free faces can set its gap. The melt's height is fixed by an assumed volume for each oxide, which the added thickness mostly repeats.", "note": "This is one small glass. Its step scatters from glass to glass by 0.6 to 1.2 V, depending on the layer, so only the mean of many is a prediction. A state's shares are of its weight inside VASP's PAW spheres, and another division would give other shares.", "zero_of_the_shifts": "The blank only adds HfO₂ to HfO₂, which should shift nothing, yet its vacuum step lies 0.26 ± 0.05 V from that of the stack with no layer, for an unknown cause. So the zero of these shifts is unsure by about that much, and those from the blank were mostly more negative than the measured ones.", "threshold_shift_of_all_cells_V": {"mean": -0.629, "standard_error": 0.085, "cells": 126, "mean_from_the_stack_with_no_layer": -0.366}, "r2SCAN": {"vacuum_step_hafnia_less_silica_eV": -0.971, "slab_gap_eV": 4.557, "highest_filled_state_shares": {"Si": 0.0, "O": 0.92, "Hf": 0.05, "Gd": 0.02, "Li": 0.0}, "lowest_empty_state_shares": {"Si": 0.0, "O": 0.14, "Hf": 0.85, "Gd": 0.0, "Li": 0.0}, "threshold_shift_V": -0.509, "largest_force_left_eV_per_angstrom": 0.141, "dopants": {"Gd": {"effective_coordination_number": 4.95, "oxygen_bond_angstrom": 2.264, "share_of_its_oxygens_on_Si": 0.58, "share_of_its_oxygens_on_Hf": 0.5}, "Li": {"effective_coordination_number": 2.93, "oxygen_bond_angstrom": 1.875, "share_of_its_oxygens_on_Si": 0.67, "share_of_its_oxygens_on_Hf": 0.5}}, "Si_O_Si_bridges": 40, "oxygens_on_one_Si": 16, "O_O_bonds": 0}, "structure_from_the_learned_potentials": {"cell_angstrom": [10.5, 10.5, 29.0], "elements": "Si O Si O O O O O O Si O O Si O O O Si O O O Si O O O Si O O O O O Si O Si Si Si Si Si Si O O O O O Si Si O O O Si O O Si O Si Si O O Si O Si O O O O Si O O O O O Si O O Hf O O O O O O O O Hf Hf O Hf O O Hf O O O O O O O O O Hf Hf Hf Hf Hf Hf Hf O Hf O O O O O Hf Hf Hf Hf O O O Hf O O O Hf O O O Hf O O O O O Hf Hf O O O O Hf O Hf O O Gd Gd O O O Gd O O O O Gd O O Gd O Li Li Gd", "tags": "001010011000010001111111000001010000111000110110110101100110010001101110211221221112112121212112221212111221111211212211222211222212122112121221111111111111111111", "positions_angstrom": [[4.132, 8.754, 5.975], [2.688, 8.373, 5.274], [9.527, 6.994, 16.342], [7.721, 10.191, 6.337], [10.466, 2.241, 12.75], [3.812, 10.216, 6.583], [1.936, 1.716, 6.094], [3.669, 3.313, 9.968], [3.309, 8.758, 12.581], [5.612, 3.394, 6.687], [0.353, 2.418, 8.184], [10.269, 0.332, 6.69], [8.254, 7.881, 8.511], [9.441, 2.896, 10.355], [8.756, 3.938, 7.946], [3.432, 5.638, 8.394], [9.342, 2.672, 8.777], [1.422, 2.053, 10.543], [2.126, 6.541, 12.184], [5.915, 2.138, 10.638], [3.421, 7.462, 11.669], [5.742, 4.794, 10.504], [5.775, 10.19, 11.917], [1.245, 6.256, 9.782], [0.407, 1.832, 6.645], [3.043, 1.366, 8.363], [9.001, 9.326, 8.494], [4.945, 4.82, 6.264], [0.233, 7.231, 5.595], [7.935, 8.361, 12.698], [9.237, 6.753, 6.033], [3.336, 7.764, 10.085], [8.638, 3.799, 6.319], [2.546, 6.866, 9.018], [3.883, 5.871, 6.839], [1.753, 7.31, 6.121], [0.808, 5.992, 11.302], [5.192, 1.149, 11.747], [3.638, 0.952, 11.068], [9.83, 2.774, 5.818], [2.514, 5.866, 5.943], [5.71, 3.415, 8.292], [1.624, 0.072, 14.131], [2.378, 10.432, 15.559], [7.04, 8.724, 6.117], [6.435, 9.717, 15.026], [0.128, 2.947, 17.766], [8.46, 1.379, 8.299], [5.288, 3.406, 9.839], [10.204, 7.617, 14.976], [4.424, 7.41, 6.863], [8.399, 7.236, 11.634], [5.634, 8.903, 5.313], [5.961, 5.477, 11.936], [0.252, 2.878, 11.343], [9.16, 6.843, 7.656], [8.917, 5.226, 5.606], [2.9, 1.891, 9.921], [8.068, 7.496, 10.055], [3.354, 1.25, 6.795], [6.888, 8.104, 7.639], [10.004, 6.851, 11.748], [7.098, 3.296, 6.022], [4.581, 2.198, 6.283], [8.854, 0.055, 7.449], [6.009, 1.656, 16.192], [4.007, 0.074, 15.392], [1.863, 7.658, 7.74], [7.496, 5.95, 12.018], [5.685, 4.63, 13.238], [5.508, 0.093, 16.0], [8.114, 7.74, 5.371], [9.24, 1.518, 23.672], [6.984, 1.411, 18.223], [7.882, 3.187, 18.036], [6.431, 1.516, 23.722], [9.241, 5.021, 23.67], [2.783, 3.233, 18.037], [1.501, 3.267, 21.911], [3.997, 8.517, 23.673], [4.191, 7.385, 14.726], [2.857, 1.537, 20.091], [1.645, 8.609, 18.304], [0.036, 10.265, 23.299], [2.913, 10.317, 18.21], [3.985, 3.344, 19.623], [3.992, 1.523, 23.668], [5.375, 4.694, 19.063], [7.869, 1.518, 22.2], [0.097, 7.244, 17.635], [4.032, 6.766, 21.714], [2.006, 8.982, 16.188], [9.247, 8.519, 23.673], [3.038, 5.077, 20.125], [2.93, 8.486, 20.014], [3.988, 5.021, 23.674], [6.43, 5.016, 23.724], [4.026, 3.274, 21.714], [7.009, 5.053, 17.928], [5.286, 6.767, 23.299], [6.989, 8.424, 18.279], [2.62, 5.018, 22.197], [5.57, 3.245, 14.659], [9.582, 6.735, 19.685], [4.214, 6.757, 19.491], [6.752, 3.268, 21.91], [0.038, 6.767, 23.295], [8.063, 1.498, 20.007], [9.132, 0.698, 15.152], [8.102, 10.245, 18.113], [0.386, 10.276, 18.1], [9.278, 3.266, 21.716], [9.424, 3.284, 19.531], [1.482, 1.513, 18.432], [7.868, 5.018, 22.199], [4.277, 10.257, 19.598], [9.28, 10.266, 21.715], [1.182, 5.018, 23.721], [8.197, 7.998, 16.409], [9.532, 10.236, 19.625], [1.181, 1.516, 23.726], [6.438, 8.519, 23.725], [6.755, 10.266, 21.907], [5.281, 3.268, 23.297], [5.604, 6.852, 17.795], [8.142, 8.574, 20.043], [6.756, 6.769, 21.913], [5.288, 10.266, 23.297], [1.505, 10.268, 21.911], [4.031, 10.264, 21.716], [8.058, 6.697, 18.416], [9.281, 6.769, 21.713], [0.12, 5.036, 19.478], [2.624, 8.519, 22.199], [2.617, 1.518, 22.2], [5.308, 1.595, 19.291], [8.127, 4.893, 20.074], [1.507, 6.769, 21.905], [0.218, 8.461, 19.848], [0.032, 3.266, 23.299], [0.09, 1.554, 19.926], [7.873, 8.518, 22.2], [1.188, 8.516, 23.722], [5.442, 8.572, 19.67], [5.5, 8.649, 13.351], [8.647, 9.269, 14.654], [0.668, 4.438, 11.584], [9.384, 5.39, 16.46], [5.157, 1.882, 13.197], [1.056, 4.988, 17.448], [3.867, 3.708, 15.262], [2.009, 5.755, 15.645], [6.235, 4.633, 16.135], [2.862, 6.804, 18.022], [0.205, 1.847, 14.807], [1.871, 1.308, 16.301], [5.632, 10.061, 17.554], [1.939, 7.501, 14.485], [4.921, 6.808, 11.942], [3.314, 2.502, 16.423], [2.546, 0.015, 12.465], [4.206, 5.863, 16.144]]}, "structure_after_r2SCAN": {"cell_angstrom": [10.5, 10.5, 29.0], "elements": "Si O Si O O O O O O Si O O Si O O O Si O O O Si O O O Si O O O O O Si O Si Si Si Si Si Si O O O O O Si Si O O O Si O O Si O Si Si O O Si O Si O O O O Si O O O O O Si O O Hf O O O O O O O O Hf Hf O Hf O O Hf O O O O O O O O O Hf Hf Hf Hf Hf Hf Hf O Hf O O O O O Hf Hf Hf Hf O O O Hf O O O Hf O O O Hf O O O O O Hf Hf O O O O Hf O Hf O O Gd Gd O O O Gd O O O O Gd O O Gd O Li Li Gd", "tags": "001010011000010001111111000001010000111000110110110101100110010001101110211221221112112121212112221212111221111211212211222211222212122112121221111111111111111111", "positions_angstrom": [[4.132, 8.754, 5.975], [2.688, 8.373, 5.274], [9.788, 6.829, 16.288], [7.721, 10.191, 6.337], [10.536, 2.196, 12.792], [3.812, 10.216, 6.583], [1.936, 1.716, 6.094], [3.74, 3.282, 10.024], [3.437, 8.668, 12.584], [5.612, 3.394, 6.687], [0.353, 2.418, 8.184], [10.269, 0.332, 6.69], [8.254, 7.881, 8.511], [9.482, 2.857, 10.365], [8.756, 3.938, 7.946], [3.432, 5.638, 8.394], [9.342, 2.672, 8.777], [1.471, 2.009, 10.554], [2.231, 6.467, 12.117], [5.998, 2.038, 10.535], [3.519, 7.412, 11.62], [5.914, 4.706, 10.492], [5.864, 10.056, 11.712], [1.262, 6.215, 9.76], [0.407, 1.832, 6.645], [3.043, 1.366, 8.363], [9.001, 9.326, 8.494], [4.945, 4.82, 6.264], [0.233, 7.231, 5.595], [8.144, 8.392, 12.661], [9.237, 6.753, 6.033], [3.357, 7.774, 10.056], [8.638, 3.799, 6.319], [2.546, 6.866, 9.018], [3.883, 5.871, 6.839], [1.753, 7.31, 6.121], [0.882, 5.921, 11.286], [5.31, 1.032, 11.643], [3.716, 0.899, 11.042], [9.83, 2.774, 5.818], [2.514, 5.866, 5.943], [5.71, 3.415, 8.292], [1.806, 0.006, 14.087], [2.647, 10.311, 15.458], [7.04, 8.724, 6.117], [6.76, 9.651, 14.931], [0.5, 2.774, 17.631], [8.46, 1.379, 8.299], [5.357, 3.352, 9.841], [10.456, 7.413, 14.908], [4.424, 7.41, 6.863], [8.504, 7.218, 11.619], [5.634, 8.903, 5.313], [6.045, 5.418, 11.918], [0.295, 2.816, 11.365], [9.16, 6.843, 7.656], [8.917, 5.226, 5.606], [2.95, 1.865, 9.936], [8.115, 7.463, 10.052], [3.354, 1.25, 6.795], [6.888, 8.104, 7.639], [10.084, 6.785, 11.72], [7.098, 3.296, 6.022], [4.581, 2.198, 6.283], [8.854, 0.055, 7.449], [6.232, 1.527, 16.132], [4.29, -0.137, 15.267], [1.863, 7.658, 7.74], [7.538, 6.0, 12.08], [5.751, 4.529, 13.184], [5.78, -0.048, 15.922], [8.114, 7.74, 5.371], [9.674, 1.354, 23.54], [7.358, 1.265, 18.105], [8.299, 3.003, 17.892], [6.865, 1.351, 23.59], [9.675, 4.856, 23.537], [3.143, 3.053, 17.979], [1.935, 3.102, 21.778], [4.431, 8.352, 23.541], [4.496, 7.283, 14.658], [3.273, 1.355, 19.976], [1.981, 8.458, 18.198], [0.47, 10.1, 23.166], [3.253, 10.142, 18.117], [4.438, 3.164, 19.491], [4.426, 1.358, 23.536], [5.841, 4.274, 18.698], [8.303, 1.353, 22.067], [0.416, 7.063, 17.527], [4.466, 6.602, 21.581], [2.258, 8.866, 16.098], [9.681, 8.354, 23.54], [3.541, 4.929, 19.986], [3.311, 8.312, 19.888], [4.422, 4.856, 23.541], [6.864, 4.852, 23.591], [4.46, 3.109, 21.581], [7.478, 4.864, 17.656], [5.72, 6.603, 23.167], [7.33, 8.254, 18.218], [3.054, 4.854, 22.065], [5.852, 3.089, 14.554], [9.946, 6.566, 19.562], [4.548, 6.661, 19.369], [7.186, 3.103, 21.777], [0.472, 6.603, 23.162], [8.464, 1.35, 19.876], [9.386, 0.668, 15.288], [8.422, 10.081, 18.032], [0.735, 10.128, 18.009], [9.712, 3.102, 21.583], [9.807, 3.12, 19.413], [1.87, 1.348, 18.358], [8.302, 4.853, 22.066], [4.65, 10.107, 19.475], [9.714, 10.101, 21.583], [1.616, 4.853, 23.588], [8.48, 7.862, 16.351], [9.89, 10.083, 19.504], [1.615, 1.352, 23.594], [6.872, 8.354, 23.592], [7.189, 10.102, 21.775], [5.715, 3.103, 23.164], [5.948, 6.656, 17.749], [8.541, 8.421, 19.94], [7.19, 6.604, 21.78], [5.722, 10.101, 23.165], [1.939, 10.103, 21.778], [4.465, 10.1, 21.584], [8.373, 6.548, 18.37], [9.715, 6.604, 21.58], [0.503, 4.874, 19.391], [3.058, 8.354, 22.067], [3.051, 1.353, 22.067], [5.714, 1.386, 19.205], [8.55, 4.716, 19.959], [1.941, 6.605, 21.773], [0.593, 8.293, 19.724], [0.466, 3.102, 23.167], [0.479, 1.406, 19.817], [8.307, 8.353, 22.068], [1.622, 8.351, 23.59], [5.812, 8.429, 19.588], [5.743, 8.585, 13.272], [8.985, 9.22, 14.63], [0.739, 4.373, 11.58], [9.538, 5.233, 16.458], [5.387, 1.729, 13.107], [1.492, 4.8, 17.388], [4.193, 3.519, 15.242], [2.344, 5.564, 15.524], [6.648, 4.498, 15.89], [3.19, 6.672, 17.902], [0.444, 1.869, 14.894], [2.232, 1.174, 16.253], [5.946, 9.881, 17.452], [2.201, 7.356, 14.421], [4.988, 6.714, 11.846], [3.754, 2.276, 16.408], [2.652, -0.09, 12.404], [4.579, 5.705, 16.037]]}, "run_times": ["melt and quench of 2 cells with the learned potential PET-MAD, 64 runs (162 atoms): 2,185 to 7,418 s each on 4 vCPUs (AMD EPYC, Intel Xeon).", "r²SCAN relaxation in VASP, 126 runs (162 atoms): 1,263 to 5,955 s each on 16 vCPUs (AMD EPYC, Intel Xeon).", "HSE06 single point in VASP, 4 runs (162 atoms): 1,555 to 2,656 s each on 16 vCPUs (AMD EPYC)."]}